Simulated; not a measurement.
{"material": "amorphous TiO₂", "defect": "Al in place of Ti", "method": "These results are calculated by density functional theory, in the hybrid HSE06 unless a key names another functional. The film is modelled by 6 periodic cells, with no surface, which were chosen from 8 for a low energy and a wide gap. First the learned potential PET-MAD-S 1.6 quenched them from the melt at about 50 K/ps, with springs to keep hot anions from pairing. r²SCAN then aged each by keeping whichever of over 100 local disturbances lowered it, and r²SCAN+rVV10 relaxed it to zero stress. Plain r²SCAN then relaxed its atoms once more. Each site is a random Ti atom of a cell. The film only relaxes about the defect, and isn't melted or annealed with it, so an impurity that was there during growth may be bonded otherwise. Our plane-wave PAW DFT code relaxed each charge at fixed volume and spin, first in r²SCAN (500 eV) from distorted starts and from the neighbouring charges' structures, and then in HSE06 (450 eV) from the best of those, at Γ. Spin–orbit coupling and zero-point motion are left out. Charged cells have Kumagai and Oba's correction, and vertical levels that of Gake et al., both in our own code, with the film's dielectric constants from perturbation theory in r²SCAN, at Γ in one to three of its cells.", "known_error": "In our tests, mostly on vacancies, H and main-group guests in oxides and nitrides, a site's thermodynamic level in HSE06 moved by 0.05 eV in VASP at the same structures (root mean square), by 0.2 in a cell four times as large, and by 0.2 with 60% more starts, which moved a mean of six sites by 0.1. Most hardly moved, and a few by 1 eV or more. Those starts moved HSE06's vertical levels by 0.4 eV, and formation energies in both HSE06 and r²SCAN by 0.2, apart from two sites in Si₃N₄. Where we compared them, HSE06's gaps of such cells lay from about 1.5 eV under measured ones (SiO₂ and AlN) to about 1 over (Nb₂O₅), so whether a level near an edge is in a real film's gap isn't settled.", "check_against_measurements": "In HSE06, eleven vertical levels in amorphous oxides were 0.9 eV from measured absorption, photoemission and detrapping energies (root mean square), which misses our bar of 0.6, though an absorption also has the attraction that these leave out. The error in a change was 1.2 eV, against 2.1 for predicting none. HSE06's thermodynamic levels in two silicate glasses failed against redox potentials in melts: under 80% of pairs were in order, and changes were worse than predicting none. A melt compensates each charge and these cells don't, and the errors follow the defect's charge, by about 1 eV for each unit.", "definitions": "A level is the Fermi level at which two relaxed charges are equal in energy, whatever barrier lies between them. A vertical level keeps the atoms of its first charge, and has no attraction between electron and hole. Each method's edges are its own highest filled and lowest empty levels of the same cell with nothing added. They can be tail states, and they and the film's own traps can lie on the miscoordinated atoms that a fast quench leaves. U is the level at which a charge gains an electron less that at which it loses one. It is given only at sites where every carrier is on or beside the defect, and the spin on the Al changes in both steps with no bond between anions made or broken, so its mean needn't be the difference of the mean levels. A carrier counts as spread if under about half of it lies in a sphere of 15 atoms' volume. So small a cell can't hold a shallow, hydrogen-like state. A state with no unpaired electron is spin-restricted. Each method has its own state of each charge, which is the lowest that it found, except that one with a spread carrier has to be 0.7 eV lower to count, and one with a carrier trapped elsewhere 0.5 eV. Charges that weren't tried can be lower, as the film itself can trap further carriers. A bond is any contact within 0.45 Å of the covalent radii's sum that no third atom bridges at over 80°. Formation energies have the Fermi level at the method's own valence edge, and exchange atoms with fcc Al and ω-Ti. They leave out what the glass itself gained, where undoing the defect shows a gain. If the Al held all the change, its formal valence would be the charge plus 4. An atom's spin or share is that in its Voronoi cell.", "charges_tried": ["0", "−1"], "site": "1 of 6", "place_angstrom": [0.65, 8.61, 9.5], "bonds_of_the_Ti_that_was_there_in_r2scan": "O at 1.82, O at 1.97, O at 2.02, O at 2.04, O at 2.05, O at 2.20, O at 2.36 Å", "the_host_cells_atoms_by_number_of_bonds_in_r2scan": {"O": {"2": 14, "3": 55, "4": 3}, "Ti": {"4": 1, "5": 11, "6": 22, "7": 2}}, "structure_before_relaxing_made_from_the_r2scan_host": {"lattice_angstrom": [[10.664, 0.099, 0.021], [0.099, 10.546, 0.112], [0.021, 0.118, 11.075]], "positions_angstrom": {"O1": [8.8, 3.4, 10.56], "O2": [9.72, 7.33, 10.16], "O3": [4.75, 6.49, 8.78], "O4": [3.1, 1.81, 10.62], "O5": [5.94, 9.86, 2.09], "O6": [5.13, 2.06, 8.07], "O7": [6.82, 10.5, 8.27], "O8": [3.29, 4.92, 2.75], "O9": [7.16, 10.32, 5.16], "O10": [10.29, 5.09, 1.02], "O11": [1.79, 2.48, 8.04], "O12": [2.86, 7.14, 7.31], "O13": [4.77, 0.85, 5.67], "O14": [10.26, 10.37, 5.11], "O15": [7.7, 7.9, 4.35], "O16": [4.46, 7.49, 2.28], "O17": [3.17, 9.18, 0.49], "O18": [6.52, 1.99, 11.0], "O19": [8.03, 10.03, 11.21], "O20": [10.56, 7.24, 7.83], "O21": [1.97, 7.42, 9.89], "O22": [2.68, 9.36, 2.98], "O23": [3.44, 0.05, 8.22], "O24": [3.84, 6.53, 4.94], "O25": [1.55, 10.35, 9.68], "O26": [4.18, 1.03, 3.21], "O27": [5.15, 9.0, 4.48], "O28": [8.65, 10.0, 3.05], "O29": [1.54, 6.83, 1.8], "O30": [9.84, 3.79, 7.91], "O31": [1.67, 1.27, 3.7], "O32": [7.6, 3.96, 4.65], "O33": [9.68, 2.14, 3.57], "O34": [9.09, 7.87, 1.73], "O35": [2.23, 4.7, 11.14], "O36": [9.08, 6.11, 3.54], "O37": [8.79, 5.57, 6.03], "O38": [9.51, 9.46, 8.94], "O39": [1.17, 9.17, 7.6], "O40": [0.3, 9.16, 2.86], "O41": [4.83, 3.27, 4.34], "O42": [8.1, 3.45, 1.87], "O43": [4.47, 4.78, 6.66], "O44": [0.3, 9.07, 0.34], "O45": [8.47, 1.62, 6.17], "O46": [6.2, 7.94, 11.08], "O47": [2.41, 3.32, 5.16], "O48": [3.74, 4.14, 9.2], "O49": [6.92, 1.63, 3.42], "O50": [5.19, 10.28, 10.47], "O51": [0.47, 2.68, 10.43], "O52": [5.61, 3.86, 1.54], "O53": [7.49, 5.64, 0.33], "O54": [6.21, 4.44, 9.73], "O55": [10.56, 7.53, 4.98], "O56": [2.18, 8.62, 5.2], "O57": [6.32, 6.72, 5.97], "O58": [9.71, 1.13, 1.04], "O59": [5.24, 8.75, 7.02], "O60": [1.5, 4.92, 8.7], "O61": [6.12, 5.5, 3.34], "O62": [4.41, 6.05, 11.19], "O63": [0.78, 4.79, 3.56], "O64": [0.85, 3.05, 1.94], "O65": [8.29, 8.88, 6.92], "O66": [8.31, 1.38, 9.09], "O67": [10.45, 3.67, 5.52], "O68": [1.2, 5.61, 6.14], "O69": [10.38, 1.09, 7.86], "O70": [7.39, 6.85, 8.74], "O71": [2.15, 0.57, 5.9], "O72": [7.06, 3.81, 7.34], "Ti73": [9.82, 2.92, 1.1], "Ti74": [3.1, 5.91, 9.79], "Ti75": [6.64, 3.42, 3.13], "Ti76": [5.33, 3.8, 8.12], "Ti77": [3.32, 10.65, 10.24], "Ti78": [4.73, 5.55, 1.94], "Ti79": [8.93, 7.76, 8.34], "Ti80": [7.44, 5.97, 4.61], "Ti81": [0.98, 4.05, 7.27], "Ti82": [3.41, 1.68, 4.71], "Ti83": [3.72, 8.1, 3.95], "Ti84": [9.38, 8.11, 3.58], "Ti85": [5.81, 10.7, 3.7], "Ti86": [1.64, 8.59, 1.57], "Ti87": [0.62, 2.85, 3.87], "Ti88": [4.6, 6.89, 6.95], "Ti89": [1.29, 10.05, 4.34], "Ti90": [9.83, 2.5, 9.2], "Ti91": [6.24, 6.41, 10.04], "Ti92": [1.54, 0.41, 7.6], "Ti93": [1.39, 4.95, 1.73], "Ti94": [1.28, 7.54, 6.52], "Ti95": [9.12, 6.42, 0.58], "Ti96": [3.77, 4.58, 4.9], "Ti97": [5.05, 0.29, 7.38], "Ti98": [10.35, 5.62, 4.93], "Ti99": [9.4, 9.91, 1.3], "Ti100": [5.06, 8.83, 0.93], "Ti101": [8.68, 0.77, 4.37], "Ti102": [2.23, 3.2, 9.84], "Ti103": [8.46, 3.6, 6.33], "Ti104": [6.75, 8.65, 5.86], "Ti105": [7.0, 3.58, 0.18], "Ti106": [6.84, 0.49, 10.09], "Ti107": [8.76, 10.77, 7.73], "Al108": [0.65, 8.61, 9.5]}}, "gap_in_hse06_ev": 4.27, "gap_in_r2scan_ev": 3.01, "levels": [{"charges": "0/−1", "above_valence_edge_in_hse06_ev": 1.04, "below_conduction_edge_in_hse06_ev": 3.23, "above_valence_edge_in_r2scan_ev": 0.31, "notes_on_hse06": ["Here the spin changes on the atoms beside the Al, and hardly on the Al itself."]}], "vertical_levels": [{"from_charge": "0", "to_charge": "−1", "above_valence_edge_in_hse06_ev": 3.13, "below_conduction_edge_in_hse06_ev": 1.13}], "states_in_hse06": [{"charge": "0", "unpaired_electrons": 1, "carriers": "on or beside the defect", "lowest_of_the_charges_tried_at_fermi_levels": "below 1.04 eV", "formation_energy_in_r2scan_ev": 3.03, "bonds_of_the_added_Al": "O at 1.85, O at 1.85, O at 1.90, O at 1.92, O at 1.99, O at 2.05 Å", "atoms_with_most_spin": [{"atom": "O39", "spin": 0.57, "from_the_added_atom_angstrom": 1.9, "bonds": "Ti at 1.87, Al at 1.92, Ti at 2.67 Å"}, {"atom": "O20", "spin": 0.41, "from_the_added_atom_angstrom": 3.1, "bonds": "Ti at 1.79, Ti at 1.92 Å"}], "other_minima": [{"uncorrected_energy_over_this_in_hse06_ev": -0.25, "unpaired_electrons": 1, "carriers": "some trapped elsewhere in the film"}, {"uncorrected_energy_over_this_in_hse06_ev": 0.16, "unpaired_electrons": 1}, {"uncorrected_energy_over_this_in_hse06_ev": 0.33, "unpaired_electrons": 1}], "unpaired_electrons_tried_in_either_method": [1], "starts": {"HSE06": 5, "r²SCAN": 10}, "largest_force_ev_per_angstrom": 0.028, "relaxed_positions_of_atoms_that_moved_over_0.15_angstrom": {"O2": [9.9, 7.34, 10.04], "O3": [4.84, 6.46, 8.65], "O5": [6.01, 9.34, 1.81], "O6": [5.05, 2.16, 7.99], "O7": [6.67, 10.58, 8.33], "O11": [1.77, 2.54, 7.88], "O12": [2.82, 6.93, 7.42], "O13": [4.36, 0.85, 5.71], "O14": [10.02, 9.87, 5.01], "O15": [7.84, 7.89, 4.49], "O16": [4.3, 7.47, 2.36], "O20": [10.25, 7.14, 7.31], "O25": [1.53, 10.25, 9.54], "O26": [4.68, 0.83, 3.0], "O27": [5.3, 8.96, 4.32], "O28": [8.46, 9.94, 2.99], "O31": [1.97, 1.18, 3.78], "O33": [9.99, 1.8, 3.81], "O35": [2.35, 4.6, 11.29], "O37": [8.82, 5.44, 5.95], "O39": [0.87, 8.63, 7.8], "O41": [5.0, 3.21, 4.16], "O43": [4.56, 4.75, 6.54], "O46": [6.33, 8.22, 10.46], "O47": [2.63, 3.31, 4.88], "O49": [7.15, 1.55, 3.3], "O52": [5.75, 3.94, 1.55], "O53": [7.63, 5.76, 0.23], "O55": [10.77, 7.38, 4.75], "O59": [5.14, 8.71, 6.91], "O62": [4.88, 6.5, 11.39], "O65": [8.12, 8.98, 7.05], "O69": [10.28, 1.11, 8.04], "O70": [7.57, 6.69, 8.63], "O71": [1.34, 0.35, 6.03], "Ti74": [2.84, 6.16, 9.11], "Ti75": [6.8, 3.28, 3.09], "Ti78": [4.86, 5.61, 2.01], "Ti82": [3.79, 1.71, 4.28], "Ti85": [6.26, 10.36, 3.31], "Ti87": [0.82, 2.74, 3.88], "Ti92": [1.43, 0.67, 7.72], "Ti95": [9.26, 6.47, 0.51], "Ti96": [3.9, 4.58, 4.76], "Ti97": [4.94, 0.42, 7.39], "Ti100": [5.0, 8.46, 0.66], "Ti101": [8.74, 0.64, 4.47], "Ti102": [2.26, 3.38, 9.95], "Ti107": [8.67, 10.74, 7.9], "Al108": [0.58, 8.67, 9.7]}}, {"charge": "−1", "unpaired_electrons": 0, "lowest_of_the_charges_tried_at_fermi_levels": "above 1.04 eV", "formation_energy_in_r2scan_ev": 3.34, "correction_included_in_hse06_ev": 0.15, "bonds_of_the_added_Al": "O at 1.81, O at 1.83, O at 1.86, O at 1.87, O at 2.00 Å", "other_minima": [{"uncorrected_energy_over_this_in_hse06_ev": 0.12, "unpaired_electrons": 0}], "unpaired_electrons_tried_in_either_method": [0], "starts": {"HSE06": 2, "r²SCAN": 9}, "largest_force_ev_per_angstrom": 0.014, "relaxed_positions_of_atoms_that_moved_over_0.15_angstrom": {"O2": [9.65, 7.15, 10.16], "O12": [2.78, 6.99, 7.42], "O20": [10.35, 7.19, 7.54], "O21": [1.87, 7.56, 9.84], "O25": [1.58, 10.54, 9.69], "O38": [9.65, 9.42, 9.01], "O48": [3.69, 4.28, 9.12], "O62": [4.57, 6.01, 11.27], "O65": [8.24, 8.97, 7.06], "Ti74": [2.78, 6.22, 9.15], "Ti79": [8.96, 7.74, 8.49], "Ti102": [2.27, 3.39, 9.86], "Al108": [0.71, 8.96, 9.61]}}]}